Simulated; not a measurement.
{"material": "amorphous SiO₂/largely crystalline HfO₂ with an oxide layer of In", "family": "dipole layers between amorphous silica and largely crystalline hafnia", "design": {"dopant": "In", "codopant": null, "share": 50}, "added_cations_1e14_per_cm2": {"In": 7.26}, "method": "Learned potentials made this structure. NEP89 quenched the two films, and PET-MAD relaxed them, and then, with every mass set to 25 u, melted the middle of the stack at 5000 K, held it at 3200 K for 4.5 ps, cooled it to 1400 K in 9 ps and then to 100 K, and relaxed it. r²SCAN at 500 eV (PAW, Γ point, dipole correction) then relaxed it for up to 12 steps, towards 0.12 eV/Å. Atoms tagged 0 stayed where the potentials put them, and those tagged 2 moved as one body. The undoped stacks' and crystalline oxides' values were calculated beforehand in the DFT code, with the same PAW files. A threshold shift is the vacuum step of a blank, which is the same stack with a layer of HfO₂, less this stack's.", "check_against_measurements": "This method missed its check: for six elements, differences between mean shifts were 0.32 V off, where 0.25 was allowed and predicting no change gives 0.44. That supports a large change's direction, and not its size. The other quantities are unchecked. No measured shift was compared for In.", "limits": "There is no silicon channel, gate metal or fixed charge, and the layer was put at the interface by hand. The potentials have no explicit long-range electrostatics. PET-MAD's energies favour large dipoles more than r²SCAN's do, so it probably exaggerates differences between layers. The slab's free faces can set its gap. The melt's height is fixed by an assumed volume for each oxide, which the added thickness mostly repeats.", "note": "This is one small glass. Its step scatters from glass to glass by 0.6 to 1.2 V, depending on the layer, so only the mean of many is a prediction. A state's shares are as the DFT code divides it among the atoms, and another division would give other shares.", "zero_of_the_shifts": "The blank only adds HfO₂ to HfO₂, which should shift nothing, yet its vacuum step lies 0.26 ± 0.05 V from that of the stack with no layer, for an unknown cause. So the zero of these shifts is unsure by about that much, and those from the blank were mostly more negative than the measured ones. This layer's mean shift is negative from the blank and positive from the stack with no layer, so the calculation doesn't show which way it moves a threshold.", "threshold_shift_of_all_cells_V": {"mean": -0.026, "standard_error": 0.066, "cells": 124, "mean_from_the_stack_with_no_layer": 0.25}, "r2SCAN": {"vacuum_step_hafnia_less_silica_eV": -1.571, "slab_gap_eV": 3.274, "highest_filled_state_shares": {"Si": 0.01, "O": 0.94, "Hf": 0.02, "In": 0.03}, "lowest_empty_state_shares": {"Si": 0.04, "O": 0.56, "Hf": 0.07, "In": 0.33}, "threshold_shift_V": 0.95, "largest_force_left_eV_per_angstrom": 0.072, "dopants": {"In": {"effective_coordination_number": 4.77, "oxygen_bond_angstrom": 2.118, "share_of_its_oxygens_on_Si": 0.46, "share_of_its_oxygens_on_Hf": 0.71}}, "Si_O_Si_bridges": 39, "oxygens_on_one_Si": 18, "O_O_bonds": 0}, "structure_from_the_learned_potentials": {"cell_angstrom": [10.5, 10.5, 29.0], "elements": "Si O O Si Si O O O O Si O O O Si O Si O Si O O O O Si O Si Si Si Si O O Si O O O Si Si Si Si O O O O Si O O O Si O O O O O O O O Si O O O O O O O O O Si O Si O Si O Si O O O Hf O O Hf O Hf Hf Hf O O Hf Hf O Hf O O O Hf O Hf O O O O O Hf Hf O O Hf O Hf O O O O O O Hf Hf O O Hf O O O O O Hf O Hf O O O Hf O Hf O O O Hf Hf O O Hf O O O O O O In O O In In O In O In O O O O O In O In In", "tags": "01111010111010101101110001110011001101001000010100111111110111100010000121221121212121122221121111212221221111211112212212112222221221121211212111111111111111111111", "positions_angstrom": [[6.169, 8.598, 8.425], [8.394, 7.284, 10.728], [9.737, 3.3, 9.292], [8.043, 6.102, 11.771], [8.454, 5.624, 14.834], [3.147, 6.063, 6.665], [2.226, 5.035, 11.085], [7.966, 6.501, 5.922], [5.603, 8.184, 9.891], [0.189, 0.675, 16.581], [9.74, 0.955, 12.786], [3.481, 0.656, 8.085], [8.694, 6.026, 13.262], [1.668, 5.991, 7.356], [0.356, 5.864, 18.087], [1.436, 3.488, 6.056], [1.813, 9.86, 12.567], [2.648, 0.712, 13.055], [7.749, 8.847, 8.616], [10.034, 3.457, 13.957], [5.068, 1.344, 10.081], [1.492, 7.482, 11.533], [9.06, 3.06, 6.402], [9.16, 4.525, 7.046], [2.323, 1.757, 8.273], [9.806, 4.144, 10.63], [3.69, 5.049, 11.738], [1.433, 6.28, 10.4], [2.502, 4.258, 5.043], [5.231, 5.897, 5.265], [8.917, 7.924, 9.298], [7.73, 3.409, 18.079], [0.892, 1.212, 8.794], [1.892, 6.64, 8.835], [5.278, 7.398, 11.25], [0.102, 2.349, 12.974], [6.396, 6.218, 6.409], [1.133, 8.373, 12.866], [6.425, 4.864, 7.346], [9.197, 1.808, 7.435], [7.79, 4.216, 15.296], [5.918, 7.503, 7.265], [6.14, 3.351, 6.77], [2.119, 2.193, 6.72], [5.834, 2.175, 7.839], [2.941, 2.767, 9.403], [3.899, 4.96, 5.693], [4.391, 6.146, 10.783], [10.445, 3.09, 5.462], [4.702, 3.563, 6.02], [1.438, 7.859, 14.325], [1.525, 1.802, 13.609], [10.474, 5.595, 10.381], [0.168, 3.11, 11.56], [4.701, 8.282, 12.454], [3.88, 2.292, 10.664], [3.67, 5.588, 13.276], [9.072, 0.85, 9.983], [7.493, 2.953, 5.887], [7.449, 6.833, 15.328], [6.485, 6.538, 12.102], [10.272, 8.711, 9.616], [3.037, 1.32, 11.618], [9.209, 6.753, 8.253], [0.376, 6.528, 6.435], [5.028, 0.92, 8.504], [7.129, 9.314, 13.66], [9.854, 1.72, 8.918], [5.696, 10.062, 8.004], [9.309, 6.097, 6.805], [1.32, 4.409, 7.416], [3.67, 5.295, 14.906], [7.354, 10.161, 22.139], [9.845, 9.941, 15.859], [2.1, 2.426, 23.905], [5.604, 3.797, 22.429], [7.824, 6.26, 17.981], [5.712, 1.838, 16.053], [3.856, 6.381, 23.532], [1.955, 8.83, 20.225], [2.103, 3.796, 22.432], [8.893, 10.091, 14.08], [9.103, 9.047, 22.432], [4.812, 6.322, 15.541], [5.606, 5.235, 23.956], [7.282, 2.314, 19.808], [0.527, 7.36, 19.694], [7.352, 7.635, 21.948], [0.356, 6.382, 23.532], [0.351, 7.634, 21.948], [9.103, 7.677, 23.905], [5.747, 8.818, 20.298], [5.566, 10.119, 18.628], [5.605, 10.486, 23.955], [1.97, 4.451, 18.55], [5.655, 8.879, 15.945], [9.904, 5.737, 15.601], [8.912, 3.613, 20.362], [2.1, 7.676, 23.907], [7.15, 8.703, 18.167], [2.103, 9.046, 22.433], [7.355, 6.382, 23.531], [3.848, 7.634, 21.949], [9.141, 8.679, 20.092], [0.354, 1.133, 23.53], [0.353, 10.16, 22.142], [0.267, 1.964, 19.934], [3.972, 0.906, 18.1], [7.741, 1.08, 14.732], [9.811, 2.014, 16.278], [0.35, 2.384, 21.946], [2.28, 6.213, 19.633], [5.571, 6.618, 18.878], [9.12, 4.834, 18.703], [7.425, 7.365, 19.788], [9.103, 10.485, 23.955], [3.847, 2.384, 21.946], [6.206, 7.154, 16.982], [0.355, 4.911, 22.142], [2.104, 10.484, 23.956], [3.826, 3.63, 18.34], [5.601, 2.427, 23.901], [0.165, 3.422, 18.611], [2.24, 10.061, 18.402], [2.106, 5.234, 23.957], [3.854, 1.133, 23.53], [9.101, 2.427, 23.901], [3.854, 4.91, 22.142], [5.601, 7.676, 23.903], [9.104, 3.798, 22.43], [7.233, 0.866, 18.019], [7.354, 1.133, 23.528], [3.853, 10.16, 22.142], [2.094, 1.028, 19.812], [3.911, 8.892, 18.281], [5.603, 9.048, 22.431], [3.961, 2.296, 19.834], [7.349, 2.386, 21.945], [5.638, 3.495, 20.336], [7.648, 2.46, 16.236], [9.105, 5.236, 23.955], [9.2, 6.241, 20.133], [7.354, 4.913, 22.14], [0.096, 0.445, 18.249], [10.027, 8.823, 12.765], [5.612, 0.992, 20.058], [0.635, 3.946, 15.519], [2.113, 3.495, 20.316], [4.362, 3.588, 11.512], [3.92, 7.457, 19.841], [5.834, 7.66, 14.051], [8.322, 4.615, 11.162], [5.759, 0.168, 14.762], [1.786, 0.416, 16.495], [3.749, 2.38, 16.478], [0.942, 8.385, 17.881], [3.834, 0.527, 14.106], [2.231, 5.598, 15.692], [3.983, 3.751, 14.998], [1.868, 3.188, 16.86], [10.21, 10.116, 11.051], [8.958, 1.081, 20.137], [8.76, 10.088, 18.647], [0.884, 7.191, 16.177]]}, "structure_after_r2SCAN": {"cell_angstrom": [10.5, 10.5, 29.0], "elements": "Si O O Si Si O O O O Si O O O Si O Si O Si O O O O Si O Si Si Si Si O O Si O O O Si Si Si Si O O O O Si O O O Si O O O O O O O O Si O O O O O O O O O Si O Si O Si O Si O O O Hf O O Hf O Hf Hf Hf O O Hf Hf O Hf O O O Hf O Hf O O O O O Hf Hf O O Hf O Hf O O O O O O Hf Hf O O Hf O O O O O Hf O Hf O O O Hf O Hf O O O Hf Hf O O Hf O O O O O O In O O In In O In O In O O O O O In O In In", "tags": "01111010111010101101110001110011001101001000010100111111110111100010000121221121212121122221121111212221221111211112212212112222221221121211212111111111111111111111", "positions_angstrom": [[6.169, 8.598, 8.425], [8.396, 7.3, 10.706], [9.742, 3.306, 9.252], [8.03, 6.096, 11.708], [8.396, 5.549, 14.726], [3.147, 6.063, 6.665], [2.196, 5.022, 11.073], [7.966, 6.501, 5.922], [5.575, 8.164, 9.864], [0.15, 0.605, 16.414], [9.736, 0.917, 12.708], [3.481, 0.656, 8.085], [8.701, 6.001, 13.185], [1.668, 5.991, 7.356], [0.329, 5.832, 17.941], [1.436, 3.488, 6.056], [1.784, 9.856, 12.56], [2.593, 0.73, 13.021], [7.749, 8.847, 8.616], [9.935, 3.438, 13.861], [5.063, 1.349, 10.083], [1.506, 7.496, 11.483], [9.06, 3.06, 6.402], [9.16, 4.525, 7.046], [2.323, 1.757, 8.273], [9.781, 4.151, 10.587], [3.658, 5.029, 11.718], [1.42, 6.273, 10.384], [2.502, 4.258, 5.043], [5.231, 5.897, 5.265], [8.925, 7.936, 9.283], [7.717, 3.363, 17.91], [0.892, 1.212, 8.794], [1.892, 6.64, 8.835], [5.247, 7.359, 11.204], [0.039, 2.336, 12.898], [6.396, 6.218, 6.409], [1.118, 8.346, 12.827], [6.425, 4.864, 7.346], [9.197, 1.808, 7.435], [7.682, 4.157, 15.14], [5.918, 7.503, 7.265], [6.14, 3.351, 6.77], [2.119, 2.193, 6.72], [5.834, 2.175, 7.839], [2.944, 2.779, 9.388], [3.899, 4.96, 5.693], [4.387, 6.088, 10.74], [10.445, 3.09, 5.462], [4.702, 3.563, 6.02], [1.427, 7.784, 14.265], [1.475, 1.829, 13.548], [10.454, 5.606, 10.377], [0.152, 3.106, 11.498], [4.641, 8.242, 12.394], [3.86, 2.282, 10.655], [3.621, 5.603, 13.241], [9.088, 0.841, 9.985], [7.493, 2.953, 5.887], [7.402, 6.771, 15.211], [6.469, 6.517, 12.047], [10.294, 8.709, 9.57], [2.993, 1.284, 11.567], [9.209, 6.753, 8.253], [0.376, 6.528, 6.435], [5.028, 0.92, 8.504], [7.078, 9.247, 13.536], [9.854, 1.72, 8.918], [5.696, 10.062, 8.004], [9.309, 6.097, 6.805], [1.32, 4.409, 7.416], [3.631, 5.246, 14.859], [7.336, 10.095, 21.952], [9.751, 9.873, 15.744], [2.083, 2.36, 23.718], [5.587, 3.731, 22.242], [7.81, 6.213, 17.837], [5.679, 1.755, 15.919], [3.838, 6.315, 23.345], [1.932, 8.772, 20.055], [2.086, 3.73, 22.245], [8.831, 10.035, 13.955], [9.086, 8.981, 22.245], [4.764, 6.282, 15.486], [5.589, 5.169, 23.769], [7.266, 2.246, 19.621], [0.499, 7.307, 19.544], [7.335, 7.569, 21.761], [0.338, 6.316, 23.345], [0.334, 7.568, 21.761], [9.086, 7.611, 23.718], [5.728, 8.768, 20.111], [5.541, 10.054, 18.416], [5.588, 10.42, 23.768], [1.983, 4.395, 18.346], [5.624, 8.858, 15.845], [9.822, 5.626, 15.542], [8.919, 3.535, 20.176], [2.084, 7.61, 23.72], [7.139, 8.646, 18.005], [2.086, 8.98, 22.246], [7.338, 6.316, 23.344], [3.831, 7.568, 21.762], [9.124, 8.627, 19.923], [0.337, 1.067, 23.343], [0.336, 10.094, 21.955], [0.234, 1.93, 19.742], [3.924, 0.816, 17.902], [7.704, 1.047, 14.556], [9.77, 1.943, 16.104], [0.333, 2.318, 21.759], [2.262, 6.156, 19.443], [5.572, 6.544, 18.751], [9.106, 4.786, 18.538], [7.418, 7.306, 19.634], [9.086, 10.419, 23.768], [3.83, 2.318, 21.759], [6.18, 7.094, 16.867], [0.338, 4.845, 21.956], [2.087, 10.418, 23.769], [3.813, 3.549, 18.13], [5.584, 2.361, 23.714], [0.156, 3.388, 18.404], [2.206, 9.996, 18.229], [2.089, 5.168, 23.77], [3.837, 1.067, 23.343], [9.084, 2.361, 23.714], [3.837, 4.844, 21.955], [5.584, 7.611, 23.717], [9.087, 3.732, 22.243], [7.234, 0.808, 17.826], [7.337, 1.068, 23.341], [3.836, 10.094, 21.955], [2.062, 0.979, 19.62], [3.878, 8.808, 18.113], [5.586, 8.982, 22.244], [3.938, 2.239, 19.631], [7.332, 2.32, 21.758], [5.622, 3.425, 20.148], [7.581, 2.392, 16.087], [9.088, 5.17, 23.768], [9.179, 6.172, 19.988], [7.338, 4.847, 21.953], [0.079, 0.424, 18.079], [10.022, 8.791, 12.701], [5.59, 0.933, 19.835], [0.544, 3.83, 15.45], [2.101, 3.446, 20.117], [4.322, 3.557, 11.539], [3.902, 7.385, 19.666], [5.779, 7.607, 13.978], [8.285, 4.608, 11.088], [5.734, 0.11, 14.607], [1.733, 0.302, 16.287], [3.673, 2.215, 16.222], [0.864, 8.357, 17.746], [3.766, 0.608, 14.109], [2.208, 5.511, 15.692], [3.987, 3.714, 14.885], [1.841, 3.039, 16.698], [10.319, 10.123, 10.988], [8.939, 1.012, 19.947], [8.756, 10.017, 18.45], [0.812, 7.092, 16.085]]}, "run_times": ["melt and quench of 2 cells with the learned potential PET-MAD, 64 runs (164 atoms): 2,241 to 4,167 s each on 4 vCPUs (AMD EPYC, Intel Xeon).", "r²SCAN relaxation, 127 runs (164 atoms): 98 to 1,196 s each on 16 vCPUs (AMD EPYC, Intel Xeon).", "HSE06 single point, 4 runs (164 atoms): 420 to 508 s each on 16 vCPUs (AMD EPYC)."]}